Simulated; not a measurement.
{"formula": "SrNi(CN)4·5H2O", "space_group": "C2/m", "property": "band gap", "method": {"name": "HSE06, without phonons or spin–orbit coupling, but for the values that name the coupling", "program": "dft", "known_error": "In our tests on eight compounds of Cr, Fe, Co or Ni without moments, HSE06's gap was always wider than the measured one, by 0.5 to 2.3 eV, about as much as it lay above plain r²SCAN's."}, "notes": ["If this gap lies between the filled and the empty d levels of Ni, HSE06 may overstate it, since in pyrite it sets such levels over 1 eV farther apart than GW does (Zhang and Jiang, 2021, Front. Chem. 9, 747972).", "Coordinates of k are in the reciprocal axes of the conventional cell."], "values": {"band_gap_eV": 3.77, "gap_type": "direct", "valence_top_at": "zone-boundary point k = (0, 1, 0)", "conduction_bottom_at": "zone-boundary point k = (0, 1, 0)", "least_direct_gap_eV": 3.77, "band_gap_with_spin_orbit_eV": 3.76}, "structure": {"cell": {"a": 10.313, "b": 15.148, "c": 6.834, "beta": 97.14}, "sites": [["Sr", "4g", 0, 0.3716, 0], ["Ni", "2a", 0, 0, 0], ["Ni", "2c", 0, 0, 0.5], ["C", "4g", 0, 0.1208, 0], ["C", "4h", 0, 0.121, 0.5], ["C", "4i", 0.173, 0, 0.4742], ["C", "4i", 0.1732, 0, 0.9655], ["O", "4i", 0.4934, 0, 0.2514], ["O", "8j", 0.1534, 0.3193, 0.3156], ["O", "8j", 0.188, 0.3232, 0.8021], ["N", "4g", 0, 0.1975, 0], ["N", "4h", 0, 0.1978, 0.5], ["N", "4i", 0.2845, 0, 0.9508], ["N", "4i", 0.2849, 0, 0.4653], ["H", "4i", 0.4165, 0, 0.3229], ["H", "4i", 0.4297, 0, 0.6496], ["H", "8j", 0.1024, 0.2789, 0.3889], ["H", "8j", 0.1902, 0.3619, 0.4124], ["H", "8j", 0.2157, 0.2641, 0.7694], ["H", "8j", 0.2693, 0.3534, 0.8428]], "relaxed_in": "r²SCAN+rVV10", "starting_structure": "a measured one from the Crystallography Open Database"}, "ground_state": {"method": "r²SCAN+rVV10", "program": "dft", "energy_above_hull_meV_per_atom": 178, "band_gap_eV": 2.12, "magnetic_order": "none"}, "notes_on_the_results": {"notes": ["The valence bands are as high at Γ, to within 0.01 eV.", "The gap with spin–orbit coupling is HSE06's, less the 0.01 eV that the coupling takes from the gap in r²SCAN on this structure.", "The remaining notes are on the crystal's structure and ground state.", "Its volume ends 5% smaller than in the measured structure from which it began. The calculation leaves out thermal and zero-point expansion."]}, "run_times": {"this_property": ["HSE06 single point with band energies (50 atoms, 24 k-points, bands at 1 k-point): 37 s on 32 vCPUs (AMD EPYC).", "r²SCAN single point, 2 runs (50 atoms): 8 s (24 k-points) and 18 s (80 k-points) on 16 vCPUs (AMD EPYC).", "r²SCAN single point with band energies, 2 runs (50 atoms, 24 k-points): 11 s (bands at 10 k-points) and 16 s (bands at 50 k-points) on 16 vCPUs (AMD EPYC).", "r²SCAN+SOC single point with band energies (50 atoms, 24 k-points, with a search for the band edges over many further k-points): 56 s on 16 vCPUs (AMD EPYC).", "Together these used 49 vCPU-minutes.", "Of these, the runs added for a study of the band edges with spin–orbit coupling (methods run: r²SCAN, r²SCAN+SOC) used 29 vCPU-minutes.", "A calculation may also rest on runs that weren't added for it."]}}